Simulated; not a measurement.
{"formula": "Y3CoGa", "space_group": "C2/m", "property": "Bader charges", "method": {"name": "r²SCAN, with Bader's analysis of the density", "program": "our DFT code", "known_error": "In our tests on over 100 crystals, our DFT code's and VASP's mean charges of an element differed by 0.01 e in the median, and by about 0.3 e at most, in perchlorates, where our DFT code's match a calculation with all the electrons."}, "notes": ["Sites are numbered by element in the order of the structure's list, and are given only where an element's atoms differ by 0.05 e or more.", "A Bader charge is not an oxidation state: in a salt it's usually smaller, and in an alloy it also counts how the atoms share the space.", "Our own script averages the atoms' charges, and gives any maximum of the density on a bond between two like atoms of a non-metal or metalloid to those atoms.", "Electrons between the atoms, as in an electride, count as an atom's unless the density has a maximum there.", "The remaining notes are on the crystal's structure and ground state.", "r²SCAN puts the magnetic metals Cr, Fe and Co too low in energy beside many of their compounds, so one that has been made can seem unstable, most of all where that element is among its competing phases.", "r²SCAN can give a metal moments that are too large, or that the real one lacks, and can choose the wrong order."], "values": {"mean_charges_e": {"Y": 1.31, "Co": -2.03, "Ga": -1.89}, "charges_of_unlike_sites_e": {"Y1": 1.07, "Y2": 1.45, "Y3": 1.4}, "mean_basin_volumes_Å3": {"Y": 19.8, "Co": 28.9, "Ga": 33.0}}, "structure": {"cell": {"a": 10.065, "b": 6.299, "c": 8.437, "beta": 114.98}, "sites": [["Y", "4i", 0.0087, 0, 0.2286], ["Y", "4i", 0.2997, 0, 0.6634], ["Y", "4i", 0.3128, 0, 0.1432], ["Co", "4g", 0, 0.3213, 0], ["Ga", "4h", 0, 0.2951, 0.5]], "relaxed_in": "r²SCAN", "starting_structure": "a calculated one from the Alexandria database"}, "ground_state": {"method": "r²SCAN", "program": "our DFT code", "energy_above_hull_meV_per_atom": 93, "magnetic_order": "antiferromagnetic"}, "run_times": {"this_property": ["Our DFT code, r²SCAN single point with Bader charges (20 atoms, 200 k-points, spin-polarised): 3.1 min on 16 vCPUs (AMD EPYC)."]}}